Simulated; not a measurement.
{"formula": "CuBO2", "space_group": "I-42d", "property": "point defect", "of": {"defect": "Ni on Cu's site"}, "method": {"name": "HSE06 supercell at one k-point, with the atoms held where r²SCAN left them after a search in PBEsol, and corrected for its size", "program": "VASP 6.6.1, with our DFT code for the band gap and the permittivities, and pydefect 0.10.1 for the correction", "known_error": "Twelve levels of V to Ni in five semiconductors, none an oxide or halide, lay 0.2 eV too near the valence band on average and up to 0.75."}, "notes": ["Charges from +3 to −1 were calculated, in a supercell of 104 atoms whose images lie 9.7 Å apart. There, at one mean-value k-point, away from Γ, VASP relaxed 25 defect structures with PBEsol, and then, with r²SCAN, the best at each charge that the defect held. A relaxation stops, often at its first step in the second functional, once it is predicted to gain under 4 meV more in the first or 8 meV in the second, and that gain is counted. One that runs out of steps may have up to 50 meV left. The size correction (after Kumagai and Oba) uses a static permittivity of 9.9 to 11.2 by axis.", "Where Ni has a partly filled d or f shell, its levels are less sure, since its structures and spins come from semilocal functionals, and a hybrid too can misplace such a shell.", "Only the nearest neighbours are listed, so longer bonds may be left out.", "The remaining notes are on the crystal's structure and ground state.", "r²SCAN binds monovalent Cu in oxides too weakly against divalent Cu and the metal, by about 0.1 eV for each Cu atom in our test against measurement. So it makes Cu₂O unstable against CuO and Cu, though the real one is stable.", "r²SCAN puts Cu's and Ag's filled d levels too high, so such a compound's gap is typically 0.8 to 1.5 eV too narrow, and can close."], "caution": "Some of these results are doubtful; see the notes after them.", "structure": {"cell": {"a": 4.326, "c": 6.856}, "sites": [["Cu", "4a", 0, 0, 0], ["B", "4b", 0, 0, 0.5], ["O", "8d", 0.3694, 0.25, 0.125]], "relaxed_in": "r²SCAN", "starting_structure": "a guess, made by putting other elements into a known structure and scaling its cell"}, "values": {"host_band_gap_eV": 2.9, "stable_charges": [1, 0], "transition_levels": [{"charges": "+1/0", "above_valence_band_eV": 0.96, "below_conduction_band_eV": 1.94}]}, "ground_state": {"method": "r²SCAN", "program": "our DFT code", "energy_above_hull_meV_per_atom": 232, "magnetic_order": "none"}, "notes_on_the_results": {"notes": ["VASP then ran HSE06 on three of the defect's structures and on the perfect cell, with the atoms held. Those are the states that were stable in r²SCAN or might become so, with any other spin that lay lowest in PBEsol but that neither of the two could hold, and the hybrid hasn't tested any other charge. The valence-band top is the perfect cell's highest level, moved by r²SCAN's step from its k-point to the true top, and the gap of 2.9 eV is HSE06's by our DFT code.", "As the Fermi level rises through the gap, the defect's charge goes from +1 to 0. (+1/0) lies 0.96 eV above the valence-band top and 1.94 eV below the conduction-band bottom. No negative state was found to be stable in the gap.", "Counting from the valence-band top, the study from r²SCAN's energies, in the same gap, has (+1/0) at 1.55 eV.", "At a charge of +1, with two unpaired electrons and 83% of the atoms' spin on one Ni, it has 4 O at 2.00 to 2.11 Å, where Cu had 4 O at 2.11 Å. At a charge of 0, with one unpaired electron and 94% of the atoms' spin on one Ni, it has 4 O at 2.07 Å, where Cu had 4 O at 2.11 Å.", "HSE06 often makes so wide a gap too narrow, by a few tenths of an eV or, in the widest, by over 2 eV, so levels may lie further from one edge or both than is given, and one just inside the true gap may be missed."]}, "run_times": {"this_property": ["Our DFT code, r²SCAN single point (8 atoms, 128 k-points): 5 s on 4 vCPUs (AMD EPYC).", "Our DFT code, HSE06 single point with band energies (8 atoms, 245 k-points, bands at 1 k-point): 13 min on 16 vCPUs (AMD EPYC).", "Our DFT code, r²SCAN single point with band energies (8 atoms, 7×7×7 k-mesh, bands at 4 k-points): 8 s on 4 vCPUs (AMD EPYC).", "Our DFT code, r²SCAN DFPT Γ-point phonons, permittivity and Born charges with their ground state (8 atoms, 7×7×7 k-mesh, further k-points of its own for the field's response): 22 s on 16 vCPUs (AMD EPYC).", "pydefect, finite-size charge corrections, 27 runs: 2 to 4 s each on 4 vCPUs, summing to 75 s.", "Its runs, timed or not, include those on the perfect crystal, and the semilocal search for the defect's structures."]}}